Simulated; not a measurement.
{"formula": "C5H8N2O", "space_group": "P-1", "property": "band gap under pressure", "method": {"name": "r²SCAN+rVV10, from cells of slightly less and more volume with the shape and atoms relaxed, at 0 K", "program": "dft", "known_error": "In our tests of r²SCAN on nine mostly stiff crystals without moments, the gap's dE/d ln V was on average 1.0 eV from the measured one and its dE/dP 7 meV per GPa, though a soft crystal's error per GPa can be many times that."}, "notes": ["Its molecules, chains or layers are only weakly bound to one another, so the modulus, and any slope per GPa, is rough.", "The remaining notes are on the crystal's structure and ground state.", "In a crystal of molecules, the gap in r²SCAN+rVV10 was typically 35 to 45% narrower than by G₀W₀ in our tests."], "caution": "The crystal's structure or ground state is in some doubt; see the notes after the results.", "structure": {"cell": {"a": 5.517, "b": 6.181, "c": 8.74, "alpha": 97.8, "beta": 97.85, "gamma": 109.17}, "sites": [["C", "2i", 0.0699, 0.0536, 0.3081], ["C", "2i", 0.1255, 0.8327, 0.2432], ["C", "2i", 0.1346, 0.3385, 0.8608], ["C", "2i", 0.2106, 0.7337, 0.3736], ["C", "2i", 0.3403, 0.8954, 0.1456], ["H", "2i", 0.0191, 0.1302, 0.2087], ["H", "2i", 0.0908, 0.9887, 0.6282], ["H", "2i", 0.2444, 0.1808, 0.3864], ["H", "2i", 0.2584, 0.5057, 0.6797], ["H", "2i", 0.2732, 0.9699, 0.0496], ["H", "2i", 0.3809, 0.7419, 0.0978], ["H", "2i", 0.4826, 0.5789, 0.8578], ["H", "2i", 0.5181, 1.025, 0.219], ["O", "2i", 0.1866, 0.3185, 0.9988], ["N", "2i", 0.2796, 0.6578, 0.4778], ["N", "2i", 0.2994, 0.488, 0.7931]], "relaxed_in": "r²SCAN+rVV10", "starting_structure": "a measured one from the Crystallography Open Database"}, "values": {"gap_slope_with_pressure_meV_per_GPa": null, "gap_slope_with_log_volume_eV": null, "least_direct_gap_slope_with_log_volume_eV": 1.68, "hydrostatic_bulk_modulus_GPa": 12.4}, "ground_state": {"method": "r²SCAN+rVV10", "program": "dft", "energy_above_hull_meV_per_atom": 154, "band_gap_eV": 5.22, "magnetic_order": "none"}, "notes_on_the_results": {"notes": ["With 2% less and more volume (steps of 0.02 in ln V), and the shape and atoms relaxed, the pressure changes by +0.27 and −0.22 GPa, which is a bulk modulus of 12.4 GPa. Each 1% of volume changes a by 0.44%, b by 0.40% and c by 0.25%, and the angles too.", "The r²SCAN+rVV10 gap changes by −33 meV when squeezed and by +23 meV when stretched. Those make no single slope, as the bottom of the conduction bands moves to another k-point when stretched. The squeezed side alone gives a dE/d ln V of 1.64 eV and the stretched side 1.13, and neither counts as a result.", "The least direct gap changes by −34 meV when squeezed and by +33 meV when stretched, so its dE/d ln V is 1.68 eV and its dE/dP is −135.7 meV per GPa.", "The remaining notes are on the crystal's structure and ground state.", "Its volume ends 12% smaller and its cell's a ends 6% shorter than in the measured structure from which it began. The calculation leaves out thermal and zero-point expansion.", "Learned potentials relaxed some other structures of this formula and put them higher, and DFT didn't calculate them, so one may still be lower."]}, "run_times": {"this_property": ["r²SCAN+rVV10 relaxation in a fixed cell, 11 runs (32 atoms, 144 k-points): from 9 s (2 steps) to 33 s (8 steps) on 16 vCPUs, summing to 4.1 min.", "r²SCAN+rVV10 single point with band energies, 3 runs (32 atoms, 40 k-points): from 6 s (bands at 66 k-points) to 7 s (bands at 67 k-points) on 16 vCPUs (AMD EPYC), summing to 19 s.", "Together these used 70 vCPU-minutes."]}}